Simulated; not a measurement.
{"formula": "CsRbCN2", "space_group": "Cm", "property": "electric field gradients and quadrupole couplings", "method": {"name": "r²SCAN", "program": "dft", "known_error": "In our tests on 74 crystals, 83 quadrupole couplings of various elements lay typically 10% from the measured ones, and within 25% four times in five, though small ones can be far off."}, "notes": ["The gradients are for atoms at rest. Vzz is the tensor's principal value of largest size. A coupling is the size of eQVzz/h, for the isotope's tabulated quadrupole moment Q (Stone, IAEA, INDC(NDS)-0833, 2021). A site's number counts its element's sites in the structure's order.", "The remaining notes are on the crystal's structure and ground state.", "The gap in r²SCAN is typically 20 to 30% too narrow, by our tests."], "caution": "Some of these results are doubtful; see the notes after them.", "structure": {"cell": {"a": 6.283, "b": 6.169, "c": 6.134, "beta": 108.14}, "sites": [["Cs", "2a", 0, 0, 0], ["Rb", "2a", 0.3581, 0, 0.578], ["C", "2a", 0.6714, 0, 0.2892], ["N", "2a", 0.5221, 0, 0.1021], ["N", "2a", 0.8219, 0, 0.4763]], "relaxed_in": "r²SCAN", "starting_structure": "a calculated one from the Open Quantum Materials Database"}, "values": {"sites": {"Cs": {"Vzz_1e21_V_per_m2": 3.58, "asymmetry": 0.53, "isotope": "133Cs", "quadrupole_coupling_size_MHz": 0.297, "highest_NQR_line_MHz": 0.062}, "Rb": {"Vzz_1e21_V_per_m2": 1.92, "asymmetry": 0.6, "isotope": "87Rb", "quadrupole_coupling_size_MHz": 6.19, "highest_NQR_line_MHz": 3.27}, "C": {"Vzz_1e21_V_per_m2": -3.83, "asymmetry": 0.02}, "N1": {"Vzz_1e21_V_per_m2": 1.02, "asymmetry": 0.87, "Vzz_axis": "at 13° to its shortest bond (to C)", "isotope": "14N", "quadrupole_coupling_size_MHz": 0.506, "highest_NQR_line_MHz": 0.489}, "N2": {"Vzz_1e21_V_per_m2": 0.88, "asymmetry": 0.49, "Vzz_axis": "towards a neighbouring C", "isotope": "14N", "quadrupole_coupling_size_MHz": 0.433, "highest_NQR_line_MHz": 0.378}}}, "ground_state": {"method": "r²SCAN", "program": "dft", "energy_above_hull_meV_per_atom": 13, "magnetic_order": "none"}, "notes_on_the_results": {"notes": ["By Löwdin's projections, N1's p orbital along the axis of Vzz holds 1.35 electrons, and the two across it 1.38 each on average; N2's p orbital along the axis of Vzz holds 1.36 electrons, and the two across it 1.42 each on average. These counts move charge from anions to cations, so they compare only between sites with like neighbours, and to about 0.03 electron. In our tests an imbalance of under 0.2 electron followed the gradient poorly.", "Where the asymmetry is near 1, Vzz's sign and axis say little."]}, "run_times": {"this_property": ["r²SCAN single point with electric field gradients (5 atoms, 360 k-points): 20 s on 4 vCPUs (Intel Xeon).", "r²SCAN single point (5 atoms, 360 k-points): 22 s on 4 vCPUs (Intel Xeon).", "Together these used 2.8 vCPU-minutes."]}}